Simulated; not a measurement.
{"formula": "Ca5ScAg6", "space_group": "Cmmm", "property": "plasma frequency and Fermi velocity", "method": {"name": "r²SCAN", "program": "The DFT code and BoltzTraP2 26.3.1", "known_error": "In our tests on 28 metals, its plasma frequencies missed the measured ones by 13% in the median and were mostly too high, most of all in the magnets Fe and FeSn, at 1.7 and 2.6 times the measured."}, "notes": ["BoltzTraP2 interpolated the bands from 2236 irreducible k-points. The sums over the Fermi surface are at 300 K, without spin–orbit coupling. The plasma frequency is Drude's, unscreened. All electrons are taken to have one mean free path λ, which isn't calculated. Correlations that make electrons heavier are left out."], "values": {"plasma_frequency_eV": 4.76, "rms_fermi_velocity_1e5_m_per_s": 5.3, "resistivity_times_mean_free_path_1e-16_ohm_m2": 12.4, "lowest_plasma_frequency_eV": 4.3, "highest_plasma_frequency_eV": 5.11, "resistivity_times_mean_free_path_along_best_axis_1e-16_ohm_m2": 10.9, "resistivity_times_mean_free_path_along_worst_axis_1e-16_ohm_m2": 14.8}, "structure": {"cell": {"a": 5.124, "b": 15.569, "c": 7.228}, "sites": [["Ca", "2a", 0, 0, 0], ["Ca", "4i", 0, 0.3327, 0], ["Ca", "4j", 0, 0.3316, 0.5], ["Sc", "2d", 0, 0, 0.5], ["Ag", "4l", 0, 0.5, 0.2802], ["Ag", "8n", 0, 0.155, 0.2632]], "relaxed_in": "r²SCAN", "starting_structure": "a calculated one from the Alexandria database"}, "ground_state": {"method": "r²SCAN", "program": "dft", "energy_above_hull_meV_per_atom": 40, "magnetic_order": "none"}, "notes_on_the_results": {"notes": ["The plasma frequency is 5.11 eV along c, 4.82 along a and 4.30 along b, with a root mean square of 4.76. On their own k-mesh, these sums have 0.74 states per eV and atom at the Fermi level.", "The resistivity times λ is 10.9 × 10⁻¹⁶ Ω m² along c, 12.2 along a and 14.8 along b, with a harmonic mean of 12.4."]}, "run_times": {"this_property": ["r²SCAN single point with band energies, 11 runs (12 atoms, 160 k-points): from 15 s (bands at 60 k-points) to 37 s (bands at 745 k-points) on 16 vCPUs (AMD EPYC), summing to 5.0 min.", "BoltzTraP2, band interpolation and Boltzmann transport, 5 runs (12 atoms, 7 bands): from 5 s (60 irreducible k-points) to 31 s (2,236 irreducible k-points) on 4 vCPUs (AMD EPYC), summing to 58 s.", "Together these used 84 vCPU-minutes."]}}